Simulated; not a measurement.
{"formula": "Zn2Ti3O8", "space_group": "C2/m", "property": "spin–orbit splittings at the band edges", "method": {"name": "r²SCAN with spin–orbit coupling", "program": "dft", "known_error": "In our tests on 11 semiconductors with no atom heavier than tellurium, r²SCAN's split-off energies were typically 5% under the measured ones (in Carrier and Wei, arXiv:cond-mat/0403409), while its gaps are usually too narrow, and its spin splittings have had only one test against measurement (Sakano et al., arXiv:1205.3005)."}, "notes": ["The bands, and so the gap, were made self-consistent with spin–orbit coupling, with no atom moved.", "The crystal has an inversion, which with time reversal keeps every level twofold, so no band's spins are split.", "Coordinates of k are in the reciprocal axes of the conventional cell.", "The remaining notes are on the crystal's structure and ground state.", "The gap in r²SCAN is typically 20 to 30% too narrow, by our tests."], "caution": "The crystal's structure or ground state is in some doubt; see the notes after the results.", "values": {"r²SCAN_gap_without_the_coupling_eV": 2.72, "r²SCAN_gap_with_the_coupling_eV": 2.72, "valence_top_at": "near k = (0, 0.4, 0)", "conduction_bottom_at": "Γ", "valence_spin_splitting_meV": 0, "valence_spin_splitting_coefficient_α_eV_Å": 0, "conduction_spin_splitting_meV": 0, "conduction_spin_splitting_coefficient_α_eV_Å": 0}, "structure": {"cell": {"a": 11.448, "b": 5.997, "c": 5.074, "beta": 124.07}, "sites": [["Zn", "4i", 0.3157, 0, 0.7854], ["Ti", "2a", 0, 0, 0], ["Ti", "4h", 0, 0.2661, 0.5], ["O", "4i", 0.1112, 0, 0.4728], ["O", "4i", 0.3898, 0, 0.5052], ["O", "8j", 0.1062, 0.2319, 0.9551]], "relaxed_in": "r²SCAN", "starting_structure": "a calculated one from the Materials Project"}, "ground_state": {"method": "r²SCAN", "program": "dft", "energy_above_hull_meV_per_atom": 47, "magnetic_order": "none"}, "notes_on_the_results": {"notes": ["Without the coupling, neither edge is a threefold level that lies clear of the other bands, so no split-off energy is given.", "The remaining notes are on the crystal's structure and ground state.", "The crystal's relaxation moved far from the starting structure.", "The crystal lies 47 meV per atom above another structure of this formula, one from the Materials Project in space group P4_332."]}, "run_times": {"this_property": ["r²SCAN+SOC single point with band energies (13 atoms, 64 k-points, with a search for the band edges over many further k-points): 12 s on 16 vCPUs (AMD EPYC)."]}}